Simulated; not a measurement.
{"formula": "NaLi3MnN3", "space_group": "R-3", "property": "electric field gradients and quadrupole couplings", "method": {"name": "r²SCAN", "program": "dft", "known_error": "In our tests on 74 crystals, none a known magnet or with a U, 83 quadrupole couplings lay typically 10% from the measured ones, but small ones can be far off, and in four salts with nearly degenerate d orbitals Fe's Mössbauer splittings were mostly 1.6 to 3 times too large."}, "notes": ["The gradients are for atoms at rest. Vzz is the tensor's principal value of largest size. A coupling is the size of eQVzz/h, for the isotope's tabulated quadrupole moment Q (Stone, IAEA, INDC(NDS)-0833, 2021).", "The gradients are those of the magnetic state, whose order, uneven filling of the orbitals or slight distortion can give a site a gradient or an asymmetry that the structure's symmetry forbids. Where it makes a site's atoms differ, the largest is given. An NQR line leaves out the hyperfine field of that order, which would split it.", "The remaining notes are on the crystal's structure and ground state.", "One of its competing phases is an azide, and r²SCAN makes azides too stable beside N₂. So an azide can seem stable though the real one would release energy by giving off N₂.", "r²SCAN can give a metal moments that are too large, or that the real one lacks, and can choose the wrong order."], "caution": "Some of these results are doubtful; see the notes after them.", "structure": {"cell": {"a": 5.706, "c": 18.399}, "sites": [["Na", "6c", 0, 0, 0.1618], ["Li", "18f", 0.0219, 0.3982, 0.3751], ["Mn", "6c", 0, 0, 0.4346], ["N", "18f", 0.0103, 0.2886, 0.5913]], "relaxed_in": "r²SCAN", "starting_structure": "a calculated one, made by putting other elements into a structure from the Materials Project or the Crystallography Open Database and relaxing it with the learned potential PET-OMat"}, "values": {"sites": {"Na": {"Vzz_1e21_V_per_m2": -0.24, "asymmetry": 0.0, "Vzz_axis": "along c", "isotope": "23Na", "quadrupole_coupling_size_MHz": 0.611, "highest_NQR_line_MHz": 0.306}, "Li": {"Vzz_1e21_V_per_m2": -0.14, "asymmetry": 0.51, "isotope": "7Li", "quadrupole_coupling_size_MHz": 0.134, "highest_NQR_line_MHz": 0.07}, "Mn": {"Vzz_1e21_V_per_m2": 3.78, "asymmetry": 0.0, "isotope": "55Mn", "quadrupole_coupling_size_MHz": 30.2, "highest_NQR_line_MHz": 9.05}, "N": {"Vzz_1e21_V_per_m2": 2.91, "asymmetry": 0.3, "isotope": "14N", "quadrupole_coupling_size_MHz": 1.44, "highest_NQR_line_MHz": 1.19}}}, "ground_state": {"method": "r²SCAN", "program": "dft", "energy_above_hull_meV_per_atom": 35, "magnetic_order": "ferromagnetic"}, "notes_on_the_results": {"notes": ["At Li, Mn and N, a coarser mesh of k-points may change the gradient by up to a quarter, or by 0.04 × 10²¹ V/m² where it is small.", "The remaining notes are on the crystal's structure and ground state.", "Without a U, r²SCAN may turn an insulating nitride with moments into a metal: in our tests HSE06 opened a gap of over 0.3 eV in 12 of 40 such metals."]}, "run_times": {"this_property": ["r²SCAN single point with electric field gradients, 2 runs (16 atoms, spin-polarised): 44 s (675 k-points) and 86 s (11×11×11 k-mesh) on 16 vCPUs (Intel Xeon)."]}}